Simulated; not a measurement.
{"formula": "CaRh2As2", "space_group": "I4/mmm", "property": "plasma frequency and Fermi velocity", "method": {"name": "r²SCAN", "program": "The DFT code and BoltzTraP2 26.3.1", "known_error": "In our tests on 28 metals, its plasma frequencies missed the measured ones by 13% in the median and were mostly too high, most of all in the magnets Fe and FeSn, at 1.7 and 2.6 times the measured."}, "notes": ["BoltzTraP2 interpolated the bands from 1887 irreducible k-points. The sums over the Fermi surface are at 300 K, without spin–orbit coupling. The plasma frequency is Drude's, unscreened. All electrons are taken to have one mean free path λ, which isn't calculated. Correlations that make electrons heavier are left out.", "These are the figures of the magnetic order that is given, and can change much with that order."], "caution": "The crystal's structure or ground state is in some doubt; see the notes after the results.", "structure": {"cell": {"a": 4.156, "c": 10.433}, "sites": [["Ca", "2a", 0, 0, 0], ["Rh", "4d", 0, 0.5, 0.25], ["As", "4e", 0, 0, 0.3754]], "relaxed_in": "r²SCAN", "starting_structure": "a calculated one from the Open Quantum Materials Database"}, "values": {"plasma_frequency_eV": 3.05, "rms_fermi_velocity_1e5_m_per_s": 3.66, "resistivity_times_mean_free_path_1e-16_ohm_m2": 21.6, "lowest_plasma_frequency_eV": 2.63, "highest_plasma_frequency_eV": 3.74, "resistivity_times_mean_free_path_along_best_axis_1e-16_ohm_m2": 18.0, "resistivity_times_mean_free_path_along_worst_axis_1e-16_ohm_m2": 23.9}, "ground_state": {"method": "r²SCAN", "program": "dft", "energy_above_hull_meV_per_atom": 38, "magnetic_order": "antiferromagnetic", "kind_of_order_is_decided_in_this_method": false}, "notes_on_the_results": {"notes": ["The plasma frequency is 2.63 eV in the ab plane and 3.74 along c, with a root mean square of 3.05. On their own k-mesh, these sums have 0.48 states per eV and atom at the Fermi level.", "The resistivity times λ is 23.9 × 10⁻¹⁶ Ω m² in the ab plane and 18.0 along c, with a harmonic mean of 21.6.", "The remaining notes are on the crystal's structure and ground state.", "The magnetic order is undecided, since the lowest states are too close to rank with confidence. DFT often gives a metal weak moments that the real one lacks, so this one's may not be real."]}, "run_times": {"this_property": ["r²SCAN single point with band energies, 12 runs (10 atoms, 486 k-points, spin-polarised): from 19 s (bands at 50 k-points) to 1.7 min (bands at 320 k-points) on 16 vCPUs (Intel Xeon), summing to 11 min.", "BoltzTraP2, band interpolation and Boltzmann transport, 5 runs (10 atoms, 18 bands): from 7 s (50 irreducible k-points) to 47 s (1,887 irreducible k-points) on 4 vCPUs (AMD EPYC), summing to 79 s.", "Together these used 2.9 vCPU-hours."]}}